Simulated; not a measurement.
{"formula": "C38H22Br2N2O6Zn", "space_group": "P-1", "property": "refractive index and optical absorption", "method": {"name": "r²SCAN+rVV10 by independent particles, moved to HSE06's gap, without excitons, local fields, phonons or spin–orbit coupling", "program": "dft", "known_error": "In our tests on three crystals of molecules or rare-gas atoms the refractive index was 6 to 9% too high, partly because their relaxed cells are denser than the measured ones."}, "notes": ["Local fields, which are strong in a molecule or a molecular ion, would lower the index most along its bonds, and can halve the birefringence, though they hardly changed a carbonate's.", "The onsets rest on HSE06's gap, which is too narrow in such crystals, and leave out excitons, which lower a real edge and so take back much of that error, or reverse it. In our two tests, that gap lay 0.3 and 0.4 eV above the measured edge of absorption.", "Coordinates of k are in the reciprocal axes of the conventional cell."], "caution": "Some of these results are doubtful; see the notes after them.", "values": {"refractive_index_at_long_wavelengths": 1.95, "electronic_permittivity": 3.79, "refractive_index_at_589_nm": 2.23, "refractive_index_at_589_nm_by_polarisation": {"at 28° from a": 1.69, "at 26° from c": 2.19, "at 24° from b": 2.7}, "birefringence_at_long_wavelengths": 0.447, "birefringence_at_589_nm": 1.006, "abbe_number": null, "onset_of_direct_absorption_at_1_per_μm_eV": 2.27, "onset_above_band_gap_eV": 0.02, "onset_of_direct_absorption_at_10_per_μm_eV": 2.28, "direct_absorption_at_589_nm_per_μm": 0, "efficiency_of_an_ideal_solar_cell_0.5_μm_thick_by_direct_absorption_percent": 12.3}, "structure": {"cell": {"a": 7.86, "b": 9.475, "c": 11.017, "alpha": 106.05, "beta": 103.69, "gamma": 98.89}, "sites": [["N", "2i", 0.274, 0.1148, 0.0276], ["H", "2i", 0.0218, 0.3426, 0.388], ["H", "2i", 0.1044, 0.5968, 0.0556], ["H", "2i", 0.1969, 0.3756, 0.1084], ["H", "2i", 0.2044, 0.1599, 0.8521], ["H", "2i", 0.2313, 0.7116, 0.9376], ["H", "2i", 0.3066, 0.148, 0.6607], ["H", "2i", 0.3096, 0.8138, 0.7667], ["H", "2i", 0.3551, 0.4021, 0.3384], ["H", "2i", 0.3726, 0.0797, 0.2057], ["H", "2i", 0.4077, 0.6471, 0.5183], ["H", "2i", 0.4839, 0.7186, 0.1302], ["Zn", "1a", 0, 0, 0], ["C", "2i", 0.0706, 0.1259, 0.2965], ["C", "2i", 0.0778, 0.2511, 0.4082], ["C", "2i", 0.1395, 0.8697, 0.2201], ["C", "2i", 0.1432, 0.0026, 0.3239], ["C", "2i", 0.1628, 0.2578, 0.5339], ["C", "2i", 0.17, 0.6049, 0.1561], ["C", "2i", 0.199, 0.7419, 0.2558], ["C", "2i", 0.2255, 0.0158, 0.4575], ["C", "2i", 0.2377, 0.1415, 0.5613], ["C", "2i", 0.2239, 0.4828, 0.1858], ["C", "2i", 0.2837, 0.7551, 0.3867], ["C", "2i", 0.311, 0.8977, 0.493], ["C", "2i", 0.3157, 0.1703, 0.9362], ["C", "2i", 0.312, 0.4976, 0.316], ["C", "2i", 0.3418, 0.6332, 0.4161], ["C", "2i", 0.3706, 0.7567, 0.9464], ["C", "2i", 0.4084, 0.1243, 0.1324], ["C", "2i", 0.4128, 0.814, 0.8515], ["C", "2i", 0.4902, 0.2371, 0.9461], ["O", "2i", 0.0034, 0.1333, 0.1819], ["O", "2i", 0.0869, 0.8529, 0.0992], ["O", "2i", 0.4009, 0.9186, 0.6066], ["Br", "2i", 0.1939, 0.4349, 0.6783]], "relaxed_in": "r²SCAN+rVV10", "starting_structure": "a measured one from the Crystallography Open Database"}, "ground_state": {"method": "r²SCAN+rVV10", "program": "dft", "energy_above_hull_meV_per_atom": 263, "magnetic_order": "none"}, "notes_on_the_results": {"notes": ["Every transition is moved up by 0.64 eV, which makes the least direct gap 2.27 eV, as in HSE06. That is also its band gap, to within 0.02 eV.", "The transition across r²SCAN+rVV10's least direct gap, at the zone-boundary point k = (0, 0, 0.5), is weak: its Kane energy 2|p|²/m is 0.37 eV, as a mean over polarisations. The first transition at that point whose mean Kane energy is 1 eV or more lies 1.56 eV higher. But absorption is strong just above that gap, so the transition across the least direct gap doesn't describe the edge.", "Some polarisation reaches 1 per μm at 2.27 eV, but from 2.74 to 3.19 eV none does, and only at 3.45 eV do they all. The first polarisation lies at 21° from b and the last at 39° from b, 58° apart. In between, the strongest absorption falls back to 0.00 per μm, at 2.80 eV.", "Up to 9 eV, the mean ε₂, smoothed by 0.1 eV, has 6 peaks, of which the lowest in energy and the most prominent are 2.4 at 2.5 eV, 3.0 at 3.8 eV, 3.2 at 4.7 eV and 4.3 at 6.2 eV.", "The mean index doesn't rise from 656 nm to 486, where it is 2.11 and 1.93, so it has no Abbe number.", "Sunlight (AM1.5G) offers 9.7 mA/cm² above the band gap of 2.25 eV, of which a film 500 nm thick on a mirror, with no reflection at its front, absorbs 6.9. With only the radiative loss of a perfect absorber with that gap, a film's efficiency would be 12.3%.", "A weaker band lies below the main absorption, and the onset at 1 per μm may be either's.", "The remaining notes are on the crystal's structure and ground state.", "Its volume ends 6% smaller than in the measured structure from which it began. The calculation leaves out thermal and zero-point expansion.", "In our tests on crystals of molecules, so narrow a gap in r²SCAN+rVV10 was typically 25 to 40% narrower than HSE06's, which may itself be too narrow."]}, "run_times": {"this_property": ["HSE06 single point with band energies (71 atoms, 12 k-points, bands at 5 k-points): 68 s on 32 vCPUs (Intel Xeon).", "r²SCAN+rVV10 single point with independent-particle optics (71 atoms, 36 k-points, 299 bands, k·p interpolation between the k-points): 53 s on 16 vCPUs (AMD EPYC).", "r²SCAN+rVV10 single point with independent-particle optics (71 atoms, 36 k-points, 1 k-point for the optics, 93 empty bands): 83 s on 16 vCPUs (Intel Xeon).", "Together these used 73 vCPU-minutes."]}}